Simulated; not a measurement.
{"formula": "Lu2Ge2O7", "space_group": "P-1", "property": "effective masses", "method": {"name": "r²SCAN without spin–orbit coupling or phonons, as the bare bands' conductivity masses, averaged over each edge's carriers at 300 K", "program": "The DFT code and BoltzTraP2 26.3.1", "known_error": "We have no test on bands as narrow as its holes', whose masses depend strongly on the functional, and whose real carriers often hop as small polarons, while in our tests the electrons' masses of 12 semiconductors were 8% off HSE06's."}, "notes": ["A carrier's mass is the harmonic mean over directions.", "The distance to the next band is the least at one k-point, among the states within 0.1 eV of the edge.", "r²SCAN puts lutetium's filled 4f level too high, so it may form the valence top here or mix into it, where a real crystal's doesn't.", "Coordinates of k are in the reciprocal axes of the conventional cell.", "The remaining notes are on the crystal's structure and ground state.", "The gap in r²SCAN is typically 20 to 30% too narrow, by our tests."], "values": {"electron_mass_mₑ": 0.4, "electron_masses_by_direction_mₑ": {"at 13° from the normal to the bc plane": 0.37, "at 17° from [111]": 0.4, "at 21° from [01−1]": 0.46}, "electron_density_of_states_mass_mₑ": 0.4, "effective_density_of_conduction_states_at_300_K_per_cm3": 6.3e+18, "conduction_bottom_at": "Γ", "distance_to_the_next_conduction_band_eV": 1.31, "hole_mass_mₑ": 4.3, "hole_masses_by_direction_mₑ": {"at 11° from [011]": 2.9, "at 17° from [11−1]": 4.6, "at 6° from [1−10]": 7.6}, "hole_density_of_states_mass_mₑ": 5.8, "effective_density_of_valence_states_at_300_K_per_cm3": 3.5e+20, "valence_top_at": "near k = (−0.21, 0.14, 0.35)", "distance_to_the_next_valence_band_eV": 0.04}, "structure": {"cell": {"a": 6.583, "b": 6.795, "c": 6.824, "alpha": 83.87, "beta": 63.16, "gamma": 82.19}, "sites": [["Lu", "2i", 0.2313, 0.4462, 0.2434], ["Lu", "2i", 0.2447, 0.8444, 0.8366], ["Ge", "2i", 0.2302, 0.9387, 0.3514], ["Ge", "2i", 0.298, 0.3336, 0.7299], ["O", "2i", 0.0385, 0.9008, 0.6403], ["O", "2i", 0.1369, 0.1613, 0.9271], ["O", "2i", 0.1435, 0.4632, 0.5959], ["O", "2i", 0.2555, 0.7657, 0.1692], ["O", "2i", 0.3516, 0.5114, 0.87], ["O", "2i", 0.3921, 0.1442, 0.2453], ["O", "2i", 0.4481, 0.7937, 0.4518]], "relaxed_in": "r²SCAN", "starting_structure": "a calculated one from the Open Quantum Materials Database"}, "ground_state": {"method": "r²SCAN", "program": "dft", "energy_above_hull_meV_per_atom": 46, "magnetic_order": "none"}, "notes_on_the_results": {"notes": ["The remaining notes are on the crystal's structure and ground state.", "The crystal's relaxation began in space group P1 with 22 atoms in the primitive cell, and ended within 0.03 Å of the higher symmetry of space group P-1.", "The crystal lies 46 meV per atom above another structure of this formula, one built by analogy with a form of Ho₂Ge₂O₇, in space group Fd-3m.", "Another structure of this formula, a measured one (COD 1563634) in space group P4_12_12, lies 28 meV per atom below the crystal."]}, "run_times": {"this_property": ["r²SCAN single point with band energies, 5 runs (22 atoms, 36 k-points): from 16 s (bands at 106 k-points) to 42 s (bands at 320 k-points) on 16 vCPUs (AMD EPYC), summing to 2.3 min.", "r²SCAN single point with band energies (22 atoms, 36 k-points, bands at 1 k-point): 20 s on 4 vCPUs (AMD EPYC).", "BoltzTraP2, band interpolation and Boltzmann transport (22 atoms, 6 bands, 545 irreducible k-points): 7 s on 4 vCPUs (AMD EPYC).", "Together these used 39 vCPU-minutes."]}}